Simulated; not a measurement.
{"formula": "LaY2Ir9", "space_group": "R-3m", "property": "electric field gradients and quadrupole couplings", "method": {"name": "r²SCAN", "program": "dft", "known_error": "These runs use's own PAW data, which differ from the ground state's."}, "notes": ["The gradients are for atoms at rest. Vzz is the tensor's principal value of largest size. A coupling is the size of eQVzz/h, for the isotope's tabulated quadrupole moment Q (Stone, IAEA, INDC(NDS)-0833, 2021). A site's number counts its element's sites in the structure's order.", "Spin–orbit coupling is left out, which can move the gradients at and beside Ir. In our tests it moved some heavy elements' by next to nothing, and Bi's in Bi₂Se₃ by over half."], "caution": "Some of these results are doubtful; see the notes after them.", "structure": {"cell": {"a": 5.326, "c": 26.137}, "sites": [["La", "3a", 0, 0, 0], ["Y", "6c", 0, 0, 0.1396], ["Ir", "3b", 0, 0, 0.5], ["Ir", "6c", 0, 0, 0.3324], ["Ir", "18h", 0.1658, 0.8342, 0.4157]], "relaxed_in": "r²SCAN", "starting_structure": "a calculated one from the Alexandria database"}, "values": {"sites": {"La": {"Vzz_1e21_V_per_m2": 14.3, "asymmetry": 0.0, "isotope": "139La", "quadrupole_coupling_size_MHz": 71.1, "highest_NQR_line_MHz": 15.2}, "Y": {"Vzz_1e21_V_per_m2": 2.75, "asymmetry": 0.0}, "Ir1": {"Vzz_1e21_V_per_m2": -17.5, "asymmetry": 0.0, "Vzz_axis": "along c", "isotope": "191Ir", "quadrupole_coupling_size_MHz": 345, "highest_NQR_line_MHz": 172}, "Ir2": {"Vzz_1e21_V_per_m2": -16.6, "asymmetry": 0.0, "Vzz_axis": "along c", "isotope": "191Ir", "quadrupole_coupling_size_MHz": 328, "highest_NQR_line_MHz": 164}, "Ir3": {"Vzz_1e21_V_per_m2": -17.1, "asymmetry": 0.44, "Vzz_axis": "at 32° to its shortest bond (to Ir)", "isotope": "191Ir", "quadrupole_coupling_size_MHz": 337, "highest_NQR_line_MHz": 174}}}, "ground_state": {"method": "r²SCAN", "program": "dft", "energy_above_hull_meV_per_atom": 0, "magnetic_order": "none"}, "notes_on_the_results": {"notes": ["By Löwdin's projections in the DFT code, Ir1's d orbitals hold 7.96 electrons, and dxy + dx²−y² − (dxz + dyz)/2 − dz² is +0.25, with z along the axis of Vzz; Ir2's d orbitals hold 7.95 electrons, and dxy + dx²−y² − (dxz + dyz)/2 − dz² is +0.33, with z along the axis of Vzz; Ir3's d orbitals hold 7.93 electrons, and dxy + dx²−y² − (dxz + dyz)/2 − dz² is +0.23, with z along the axis of Vzz. These counts move charge from anions to cations, so they compare only between sites with like neighbours, and to about 0.03 electron. A positive imbalance makes Vzz more positive, but uneven p orbitals, which aren't counted, often outweigh it.", "The gradient at Ir1, Ir2 and Ir3 is less sure than the known error says.", "At La and Y, a coarser mesh of k-points may change the gradient by up to a quarter, or by 0.04 × 10²¹ V/m² where it is small."]}, "run_times": {"this_property": ["r²SCAN single point with electric field gradients (12 atoms, 864 k-points): 1.9 min on 4 vCPUs (Intel Xeon).", "r²SCAN single point with electric field gradients on a coarser k-mesh as a check (12 atoms, 500 k-points): 47 s on 4 vCPUs (Intel Xeon).", "r²SCAN single point (12 atoms, 500 k-points): 31 s on 4 vCPUs (AMD EPYC).", "Together these used 13 vCPU-minutes."]}}